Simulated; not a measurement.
{"material": "amorphous Ge₂₀As₁₇Si₁₅S₄₈", "family": "selector and phase-change alloys", "design": {"base": "S", "second": "Ge", "second_percent": 20, "third": "As", "third_percent": 17, "fourth": "Si", "fourth_percent": 15}, "nominal_atomic_percent": {"As": 17.0, "Ge": 20.0, "S": 48.0, "Si": 15.0}, "method": "One cell of this glass, which learned potentials quenched from the melt and DFT then relaxed. One cell's values scatter about the glass's. The melts were cooled under a load, which was chosen to bring six trial glasses near their measured densities. So fast a quench leaves more disorder than a real glass has, and the composition may really crystallise or unmix. VASP then calculated the cells in r²SCAN+rVV10 at one k-point, without spin. A cell counts as relaxed if no force is over 0.15 eV/Å. A learned potential proposes how the ions follow a strain or a field, and directions in which it slides are pinned. That can leave one cell's modulus a fifth too high. The moduli are Voigt's averages, an upper bound. Neighbours are counted within 0.4 Å of the sum of their covalent radii but not across four-membered rings, and their means are over the atoms. The mean bond length averages each kind of bond's median. The formation energy is from the elements' crystals and molecules, whose runs had their own cutoff and k-meshes, with no correction. The electrons' responses are plain r²SCAN's. The spectrum is of independent electrons on a finer mesh, with the empty bands raised by HSE06's shift. Tauc's line is fitted where α is 100,000 to 400,000 per cm. The index is at 1550 nm, from that spectrum alone. The index leaves out the defects' absorption, below the Tauc gap or under 0.25 eV in r²SCAN. A nearly gapless cell's index can be a fifth from the others'.", "check_against_measurements": {"summary": "Against measurements on chalcogenide films and glasses, this method's mean error, and its root-mean-square error in a change, were: density 3% low and 4% (32 cases, and 1 with no value); Young's modulus 14% low and 20% (32 cases); index 7% high and 11% (18 cases); dielectric constant κ 4% high and 24% (8 cases, and 2 with no value); Tauc gap 22% low and 29% (27 cases). Over amorphous materials of all sorts, they were 1% high and 2% for 50 bond lengths, and 1% high and 13% for 53 coordination numbers. Between like materials the Tauc gap did no better than predicting no change. There were too few cases to judge dielectric constant κ. No formation energy or thermal conductivity was compared.", "properties": {"density": {"bar": "met", "least_change_taken_as_resolved": "10%"}, "Young's modulus": {"bar": "missed, with an error in a change of 20%, against a bar of 13% and 44% for predicting no change", "least_change_taken_as_resolved": "22%"}, "refractive index": {"bar": "missed, with an error in a change of 11%, against a bar of 3.5% and 22% for predicting no change", "least_change_taken_as_resolved": "13%"}, "mean bond length": {"bar": "missed, with an error in a change of 2.7% among films, against a bar of 2% and 22% for predicting no change", "least_change_taken_as_resolved": "4%"}, "mean coordination number": {"bar": "missed, with an error in a change of 13% (15% among films), against a bar of 10% and 69% for predicting no change", "least_change_taken_as_resolved": "17%"}}, "failed": {"Tauc gap, between like materials": "an error in a change of 29%, against a bar of 9% and 24% for predicting no change"}}, "atoms_in_the_cell": {"As": 18, "Ge": 20, "S": 49, "Si": 15}, "density_g_per_cm3": 2.978, "youngs_modulus_gpa": 19.703, "mean_coordination": 2.824, "mean_bond_length_angstrom": 2.288, "formation_energy_ev_per_atom": -0.314, "bulk_modulus_gpa": 14.044, "shear_modulus_gpa": 7.781, "failures": [], "structure_from_the_learned_potential": {"cubic_cell_side_angstrom": 13.817, "positions_angstrom": {"As": [[1.822, 5.702, 5.905], [6.481, 13.19, 5.067], [2.155, 6.15, 9.362], [4.799, 0.651, 6.445], [4.867, 11.203, 8.738], [7.9, 12.461, 7.036], [1.952, 9.079, 6.619], [6.593, 10.342, 7.197], [4.123, 7.623, 9.519], [8.426, 1.868, 1.391], [0.696, 7.167, 7.616], [3.505, 7.506, 5.537], [4.989, 6.665, 7.401], [3.378, 4.773, 7.662], [5.011, 2.014, 0.021], [3.631, 12.295, 6.886], [6.108, 1.526, 2.262], [5.141, 11.097, 5.292]], "Ge": [[8.019, 2.119, 7.875], [0.128, 11.447, 8.826], [7.015, 5.472, 0.202], [5.895, 3.858, 3.037], [11.064, 2.417, 12.222], [2.183, 8.345, 2.857], [4.749, 6.182, 0.826], [5.983, 0.015, 12.757], [9.057, 11.726, 1.604], [12.478, 10.507, 0.949], [8.62, 10.263, 11.609], [8.153, 13.566, 0.152], [7.999, 5.802, 4.779], [12.74, 9.224, 12.434], [0.246, 5.963, 12.842], [4.451, 12.114, 13.589], [9.937, 8.748, 7.18], [6.438, 0.266, 8.185], [7.197, 3.052, 13.409], [5.298, 0.553, 10.4]], "S": [[1.375, 12.134, 3.389], [10.947, 6.812, 6.254], [7.606, 10.554, 2.879], [7.392, 8.693, 10.268], [6.165, 5.577, 11.165], [1.422, 6.243, 2.188], [2.792, 1.145, 2.746], [9.699, 7.599, 2.94], [12.723, 11.396, 10.894], [1.295, 0.784, 6.045], [9.354, 11.488, 9.683], [3.134, 13.674, 10.268], [10.64, 8.827, 11.257], [5.911, 4.462, 5.135], [12.272, 6.951, 0.328], [12.934, 8.44, 3.586], [9.37, 5.706, 10.567], [8.163, 7.278, 13.447], [12.092, 5.294, 3.368], [10.484, 13.194, 2.534], [2.362, 12.922, 13.698], [0.099, 7.725, 11.289], [3.517, 6.897, 12.926], [1.188, 2.629, 9.178], [4.639, 2.733, 10.341], [9.986, 1.79, 8.924], [7.862, 2.525, 11.285], [12.063, 9.742, 8.084], [1.759, 2.537, 12.365], [4.672, 10.097, 12.624], [4.648, 11.938, 2.032], [4.665, 8.189, 1.911], [11.664, 13.691, 6.428], [11.828, 2.068, 0.648], [7.699, 5.054, 2.352], [7.262, 4.196, 8.229], [1.732, 10.244, 9.98], [9.948, 10.171, 5.322], [12.298, 3.069, 6.492], [8.918, 2.103, 5.803], [3.96, 4.577, 2.106], [1.771, 9.543, 0.803], [12.61, 1.065, 11.05], [10.03, 13.535, 12.734], [13.067, 12.666, 0.262], [13.167, 1.308, 3.531], [12.657, 4.391, 11.448], [10.195, 10.205, 0.518], [7.063, 7.957, 4.964]], "Si": [[8.644, 9.083, 4.069], [11.359, 7.102, 4.232], [13.07, 1.28, 5.654], [0.058, 2.721, 11.045], [7.811, 6.973, 11.345], [3.162, 9.545, 8.602], [13.195, 6.749, 2.238], [3.582, 8.806, 0.095], [7.722, 4.401, 10.283], [2.676, 1.944, 10.54], [11.143, 10.408, 9.859], [11.378, 0.021, 0.626], [1.214, 0.381, 3.938], [10.694, 1.712, 6.934], [2.769, 12.939, 1.969]]}}, "structure_relaxed_by_dft": {"cubic_cell_side_angstrom": 13.878, "positions_angstrom": {"As": [[1.891, 5.718, 6.111], [6.493, 13.139, 5.17], [2.198, 6.198, 9.519], [4.808, 0.608, 6.528], [4.881, 11.245, 8.812], [7.923, 12.445, 7.145], [1.827, 9.089, 6.85], [6.584, 10.337, 7.276], [4.079, 7.743, 9.701], [8.543, 1.962, 1.463], [0.64, 7.12, 7.811], [3.475, 7.638, 5.722], [4.999, 6.861, 7.589], [3.502, 4.849, 7.86], [5.12, 2.076, 0.093], [3.598, 12.331, 6.995], [6.215, 1.62, 2.338], [5.08, 11.066, 5.394]], "Ge": [[8.013, 2.086, 7.958], [0.113, 11.606, 9.014], [7.063, 5.547, 0.301], [5.893, 3.966, 3.095], [11.28, 1.995, 12.476], [1.991, 8.257, 2.668], [4.79, 6.274, 0.86], [6.081, 0.049, 12.887], [9.045, 11.853, 1.698], [12.16, 10.107, 0.52], [8.442, 10.176, 11.657], [8.269, 13.717, 0.216], [7.856, 5.965, 4.921], [12.402, 8.36, 12.608], [0.927, 5.668, 11.902], [4.514, 12.277, 13.807], [10.17, 8.721, 7.067], [6.464, 0.212, 8.255], [7.299, 3.122, 13.536], [5.431, 0.546, 10.509]], "S": [[1.426, 12.288, 3.48], [11.868, 7.537, 5.829], [7.529, 10.722, 2.878], [7.36, 8.636, 10.227], [6.138, 5.535, 11.255], [1.219, 6.343, 1.367], [2.829, 1.265, 2.952], [9.584, 7.792, 2.918], [12.664, 11.519, 10.984], [1.268, 0.758, 6.204], [9.271, 11.481, 9.881], [3.28, 13.662, 10.471], [10.588, 8.762, 11.232], [5.863, 4.578, 5.212], [11.756, 6.585, 13.846], [12.878, 8.786, 2.533], [9.345, 5.72, 10.707], [8.063, 7.421, 13.479], [12.183, 5.613, 3.145], [10.671, 13.058, 2.656], [2.467, 13.194, 0.026], [0.229, 7.907, 11.366], [3.698, 7.084, 12.955], [1.4, 2.46, 9.091], [4.7, 2.714, 10.561], [9.972, 1.744, 9.029], [8.017, 2.549, 11.445], [11.961, 9.958, 8.131], [1.658, 2.483, 12.317], [4.762, 10.284, 12.795], [4.699, 12.125, 2.179], [4.592, 8.258, 1.99], [11.682, 13.751, 6.524], [12.572, 1.481, 0.59], [7.749, 5.152, 2.478], [7.261, 4.171, 8.341], [1.754, 10.501, 10.208], [9.777, 10.348, 5.368], [12.332, 3.063, 6.667], [8.953, 2.112, 5.898], [3.939, 4.683, 2.146], [1.851, 9.744, 0.809], [12.681, 1.029, 10.847], [10.25, 13.492, 12.923], [13.189, 12.054, 0.522], [13.228, 1.37, 3.692], [12.959, 4.482, 10.94], [9.963, 10.177, 0.502], [6.881, 8.114, 4.817]], "Si": [[8.525, 9.248, 4.109], [11.458, 7.492, 3.824], [13.116, 1.282, 5.818], [0.103, 2.664, 10.812], [7.738, 6.963, 11.403], [3.081, 9.673, 8.793], [13.092, 6.759, 1.608], [3.657, 8.952, 0.144], [7.731, 4.385, 10.389], [2.764, 1.858, 10.614], [11.144, 10.505, 9.989], [11.641, 13.52, 0.771], [1.224, 0.455, 4.095], [10.713, 1.702, 7.048], [2.836, 13.152, 2.125]]}}, "run_times": ["melt and quench on a learned NEP in LAMMPS, and an anneal on PET-MAD-S 1.6, 6 runs (98 to 102 atoms): 1,114 to 1,466 s each on 4 vCPUs (AMD EPYC).", "r²SCAN+rVV10 relaxation in VASP, 6 runs (98 to 102 atoms): 384 to 1,855 s each on 16 vCPUs (AMD EPYC, Intel Xeon).", "r²SCAN response to a field in VASP, 4 runs (98 to 102 atoms): 2,203 to 6,663 s each on 16 vCPUs (AMD EPYC).", "r²SCAN+rVV10 elastic constants in VASP, 6 runs (98 to 102 atoms): 806 to 1,171 s each on 16 vCPUs (AMD EPYC).", "HSE06 levels in VASP, 4 runs (98 to 102 atoms): 146 to 251 s each on 16 vCPUs (AMD EPYC).", "r²SCAN optical spectrum in VASP, 4 runs (98 to 102 atoms): 332 to 810 s each on 16 vCPUs (AMD EPYC, Intel Xeon).", "r²SCAN+rVV10 force constants in VASP, 3 runs (98 to 102 atoms): 481 to 758 s each on 16 vCPUs (AMD EPYC, Intel Xeon)."]}